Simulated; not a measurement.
{"formula": "Y4AgIn3", "space_group": "P4/mmm", "property": "Bader charges", "method": {"name": "r²SCAN, with Bader's analysis of the density", "program": "our DFT code", "known_error": "In our tests on over 100 crystals, our DFT code's and VASP's mean charges of an element differed by 0.01 e in the median, and by about 0.3 e at most, in perchlorates, where our DFT code's match a calculation with all the electrons."}, "notes": ["Sites are numbered by element in the order of the structure's list, and are given only where an element's atoms differ by 0.05 e or more.", "A Bader charge is not an oxidation state: in a salt it's usually smaller, and in an alloy it also counts how the atoms share the space.", "Our own script averages the atoms' charges, and gives any maximum of the density on a bond between two like atoms of a non-metal or metalloid to those atoms.", "Electrons between the atoms, as in an electride, count as an atom's unless the density has a maximum there."], "values": {"mean_charges_e": {"Y": 1.47, "Ag": -1.55, "In": -1.44}, "charges_of_unlike_sites_e": {"Y1": 1.52, "Y2": 1.41}, "mean_basin_volumes_Å3": {"Y": 18.2, "Ag": 29.9, "In": 34.8}}, "structure": {"cell": {"a": 3.604, "c": 15.924}, "sites": [["Y", "2g", 0, 0, 0.1139], ["Y", "2g", 0, 0, 0.3704], ["Ag", "1c", 0.5, 0.5, 0], ["In", "1d", 0.5, 0.5, 0.5], ["In", "2h", 0.5, 0.5, 0.2407]], "relaxed_in": "r²SCAN", "starting_structure": "a calculated one from the Alexandria database"}, "ground_state": {"method": "r²SCAN", "program": "our DFT code", "energy_above_hull_meV_per_atom": 20, "magnetic_order": "none"}, "run_times": {"this_property": ["Our DFT code, r²SCAN single point with Bader charges (8 atoms, 400 k-points): 27 s on 4 vCPUs (AMD EPYC)."]}}